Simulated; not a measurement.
{"formula": "Li4GeO4", "space_group": "Cmcm", "property": "point defect", "of": {"defect": "interstitial Li"}, "method": {"name": "HSE06 supercell at one k-point, with the atoms held where r²SCAN left them after a search in PBEsol, and corrected for its size", "program": "VASP 6.6.1, with our DFT code for the band gap and the permittivities, and pydefect 0.10.1 for the correction"}, "notes": ["Charges from +1 to −1 were calculated, in a supercell of 72 atoms whose images lie 9.5 Å apart. There, at one mean-value k-point, away from Γ, VASP relaxed seven defect structures with PBEsol, and then, with r²SCAN, the best at each charge that the defect held. A relaxation stops, often at its first step in the second functional, once it is predicted to gain under 4 meV more in the first or 8 meV in the second, and that gain is counted. One that runs out of steps may have up to 50 meV left. The size correction (after Kumagai and Oba) uses a static permittivity of 6.5 to 7.4 by axis.", "Only its likeliest places were calculated, so a lower one may have been missed. Only the nearest neighbours are listed, so longer bonds may be left out.", "The remaining notes are on the crystal's structure and ground state.", "The gap in r²SCAN is typically 20 to 30% too narrow, by our tests."], "caution": "Some of these results are doubtful; see the notes after them.", "values": {"host_band_gap_eV": 6.19, "stable_charges": null, "transition_levels": null}, "structure": {"cell": {"a": 7.754, "b": 7.307, "c": 6.038}, "sites": [["Li", "8e", 0.1612, 0, 0], ["Li", "8g", 0.1474, 0.2721, 0.25], ["Ge", "4c", 0, 0.6601, 0.25], ["O", "8f", 0, 0.2042, 0.5067], ["O", "8g", 0.1951, 0.5366, 0.25]], "relaxed_in": "r²SCAN", "starting_structure": "a measured one from the Crystallography Open Database"}, "ground_state": {"method": "r²SCAN", "program": "our DFT code", "energy_above_hull_meV_per_atom": 0, "magnetic_order": "none"}, "notes_on_the_results": {"notes": ["VASP then ran HSE06 on three of the defect's structures and on the perfect cell, with the atoms held. Those are the states that were stable in r²SCAN or might become so, and the hybrid hasn't tested any other charge. The valence-band top is the perfect cell's highest level, moved by r²SCAN's step from its k-point to the true top, and the gap of 6.2 eV is HSE06's by our DFT code.", "The study in r²SCAN has these doubts. At a charge of 0 the electron is loosely trapped. In our tests such ones came out up to 1.1 eV deeper than in HSE06, so that charge's energy and levels aren't settled. A charge more negative than 0 would be unusual for this defect, and isn't counted. Whether a charge more negative than 0 is stable isn't known, since that turns on an energy that this method can't give. The hybrid ran only on its structures, so a level beside a charge of −1 isn't settled here either.", "As the Fermi level rises through the gap, the defect's charge seems to go from +1 to −1. (+1/−1) isn't settled: at a charge of 0, the study in r²SCAN, with self-interaction taken out, traps its electron, and the hybrid binds it less than that study does, and by under 0.6 eV if at all, on a structure from that study. Whatever that state's energy, the charges +1 and −1 cross 5.54 eV above the valence-band top and 0.65 eV below the conduction-band bottom, so the donor level is at least that deep. The charge of −1 may not be stable at all, since the state at a charge of 0 may lie lower.", "Counting from the valence-band top, the study from r²SCAN's energies, in the same gap, has (+1/0) at 4.96 eV; (0/−1) unsettled at 5.96 eV. That study's energy at a charge of 0 isn't plain r²SCAN's, whose self-interaction tends to spread a carrier. The trapped electron's energy is taken from its orbital, as calculated in the same structure without that carrier. Not all of that study's levels are settled.", "At a charge of +1, it has 6 O at 2.03 to 2.29 Å and 6 Li at 2.13 to 2.37 Å. At a charge of −1, it has 3 O at 1.85 to 2.01 Å and 1 Ge at 2.24 Å.", "With self-interaction taken out, the study in r²SCAN traps an electron 1.23 eV from the conduction-band bottom, at a charge of 0. Methods can differ by half an eV or more on such a carrier, even on one structure.", "At a charge of −1 the defect has more electrons than its kind usually holds. The extra electrons may be trapped on the host's atoms beside it, and no run shows whether they would be lower if trapped far away.", "These further numbers aren't settled. A state at a charge of 0 isn't counted, since a carrier is bound less than in r²SCAN with its self-interaction taken out. If it is counted, then by HSE06's own states, at +1, 0 and −1, the metastable (+1/0) lies 0.29 eV below the conduction-band bottom.", "HSE06 often makes so wide a gap too narrow, by a few tenths of an eV or, in the widest, by over 2 eV, so levels may lie further from one edge or both than is given, and one just inside the true gap may be missed.", "The remaining notes are on the crystal's structure and ground state.", "Learned potentials relaxed some other structures of this formula and put them higher, and DFT didn't calculate them, so one may still be lower."], "on_the_method": {"known_error": "This sort of defect wasn't checked systematically, but donors' levels deeper than 0.1 eV were 0.3 eV from measured ones on average, and anion vacancies' 0.5 eV."}}, "run_times": {"this_property": ["Our DFT code, r²SCAN single point (18 atoms, 60 k-points): 8 s on 4 vCPUs (Intel Xeon 6975P-C).", "Our DFT code, HSE06 single point (18 atoms, 32 k-points): 9 s on 16 vCPUs (AMD EPYC 9R45).", "Our DFT code, r²SCAN single point with band energies (18 atoms, 108 k-points, bands at 4 k-points): 9 s on 4 vCPUs (Intel Xeon 6975P-C).", "Our DFT code, r²SCAN DFPT Γ-point phonons, permittivity and Born charges with their ground state (18 atoms, 60 k-points, further k-points of its own for the field's response): 24 s on 16 vCPUs (AMD EPYC).", "pydefect, finite-size charge corrections, 12 runs: 2 to 4 s each on 4 vCPUs, summing to 31 s.", "Its runs, timed or not, include those on the perfect crystal, and the semilocal search for the defect's structures."]}}